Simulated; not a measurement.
{"material": "amorphous Ta₀.₆Y₀.₄O₂.₁ on monolayer MoTe₂", "family": "amorphous insulators on monolayer channels", "design": {"channel": "MoTe2", "host": "Ta", "guest": "Y", "share": 0.4, "nitrogen": 0}, "what": "one cell of amorphous Ta₀.₆Y₀.₄O₂.₁", "formula": "Ta19Y13O67", "method": "Quenched from the melt with the learned potential PET-MAD, which also gave the vibrations, and relaxed with its cell in r²SCAN (our DFT code). The gap with vibrations is from one snapshot, so its difference from the gap at rest is noisy. A gap is at Γ. It passes over one filled level for every 20 anions, and up to as many empty ones that are spread over fewer than ten atoms. The optical permittivity is from r²SCAN in VASP.", "check_against_measurements": {"summary": "This method failed its check, against 20 barriers for holes by photoemission on MoS₂ and WS₂ of one or more layers. A change of insulator was 1.31 eV off (root mean square), where 0.5 was allowed and predicting no change gives 1.28. The values were 1.0 eV off, and the worst, one each of TiO₂ and ZnO, 2.5 eV. Three changes of channel on silica were 0.95 eV off, against 0.57. Six conduction edges by internal photoemission were from 0.4 eV too low to 1.4 eV too high. These figures are from before hydrogen was tethered to the anions in the melt. The channel's gap, which the barrier for electrons subtracts, is unchecked, as are the density, the permittivity and the bonds.", "properties": {}}, "caveats": ["By our own rule, a cell is partly crystallised if its cations' strongest Bragg peak is over half a perfect crystal's. Glassy ones have 0.15 to 0.4 of it, and some lie between.", "The hybrid's gaps of these glasses can miss those of real films by about 2 eV either way. Silica's is 9.9 eV against a measured 8.9 (Afanas'ev and Stesmans, 2000)."], "quench_ps": 13.8, "partly_crystallised": false, "density_g_cm3": 6.6, "optical_permittivity_zz": 3.795, "gap_ev": {"r2scan": 4.377, "hse06": 5.481, "dielectric_dependent_pbe0": 6.381, "dielectric_dependent_pbe0_with_vibrations": 5.409}, "cations": {"Ta": {"anions_around": 5.789, "median_bond_angstrom": 1.966}, "Y": {"anions_around": 6.769, "median_bond_angstrom": 2.314}}, "largest_force_left_ev_angstrom": 0.042, "structure_from_learned_potential": {"lattice_angstrom": [[11.367, 0.0, 0.0], [0.0, 11.367, 0.0], [0.0, 0.0, 11.367]], "sites_fractional": [["O", 0.0522, 0.196, 0.703], ["Y", 0.4568, 0.8385, 0.8586], ["O", 0.2184, 0.7037, 0.124], ["O", 0.6657, 0.1463, 0.0781], ["Ta", 0.2859, 0.5856, 0.7349], ["Y", 0.732, 0.7206, 0.729], ["O", 0.1785, 0.291, 0.8659], ["Y", 0.286, 0.9592, 0.3861], ["O", 0.5053, 0.1932, 0.6561], ["O", 0.6618, 0.8324, 0.8896], ["Ta", 0.041, 0.7456, 0.4293], ["O", 0.8116, 0.3282, 0.0889], ["O", 0.0179, 0.8859, 0.1169], ["O", 0.5091, 0.9483, 0.7125], ["O", 0.1366, 0.5565, 0.7776], ["Ta", 0.3317, 0.047, 0.1073], ["Ta", 0.5533, 0.5692, 0.8906], ["Ta", 0.76, 0.8615, 0.0143], ["O", 0.4312, 0.2249, 0.919], ["Ta", 0.0632, 0.7439, 0.0556], ["O", 0.6846, 0.4687, 0.3865], ["O", 0.5587, 0.4244, 0.9727], ["O", 0.6621, 0.2432, 0.8844], ["Ta", 0.0327, 0.1622, 0.5308], ["O", 0.658, 0.8743, 0.1411], ["O", 0.9313, 0.038, 0.5834], ["O", 0.4662, 0.5975, 0.2593], ["O", 0.4509, 0.1569, 0.1322], ["O", 0.0419, 0.451, 0.5791], ["O", 0.2962, 0.9871, 0.8074], ["O", 0.3672, 0.7737, 0.3611], ["O", 0.0057, 0.4104, 0.9658], ["Ta", 0.1782, 0.415, 0.4839], ["O", 0.5444, 0.6724, 0.7557], ["O", 0.2725, 0.9411, 0.5837], ["O", 0.0094, 0.5941, 0.1217], ["O", 0.8293, 0.0711, 0.2092], ["O", 0.131, 0.8496, 0.3358], ["O", 0.1837, 0.2571, 0.5028], ["Y", 0.6191, 0.0475, 0.2347], ["Y", 0.8984, 0.4535, 0.4441], ["Ta", 0.5507, 0.2624, 0.0235], ["Ta", 0.3525, 0.6298, 0.4349], ["O", 0.3025, 0.6734, 0.586], ["O", 0.0818, 0.7649, 0.899], ["O", 0.0103, 0.1908, 0.1429], ["Y", 0.8476, 0.5195, 0.0316], ["O", 0.9366, 0.6282, 0.3834], ["Ta", 0.8137, 0.909, 0.5354], ["Y", 0.0312, 0.3868, 0.7689], ["O", 0.3044, 0.7371, 0.8042], ["O", 0.7267, 0.7737, 0.5442], ["O", 0.5773, 0.421, 0.7143], ["O", 0.728, 0.1325, 0.6662], ["O", 0.1047, 0.0635, 0.4229], ["O", 0.3895, 0.5035, 0.8378], ["O", 0.8292, 0.8878, 0.7079], ["Y", 0.8889, 0.0635, 0.7798], ["Ta", 0.3893, 0.0381, 0.6528], ["O", 0.1965, 0.3673, 0.1188], ["O", 0.6966, 0.0077, 0.4634], ["O", 0.5472, 0.3548, 0.1784], ["Ta", 0.5942, 0.4934, 0.2451], ["O", 0.5942, 0.1914, 0.365], ["O", 0.501, 0.5727, 0.5056], ["O", 0.4533, 0.0534, 0.4916], ["O", 0.0686, 0.9956, 0.803], ["Ta", 0.627, 0.4787, 0.554], ["O", 0.7628, 0.5466, 0.6012], ["O", 0.9538, 0.1864, 0.9291], ["O", 0.4254, 0.9562, 0.2335], ["O", 0.6678, 0.3118, 0.5471], ["O", 0.8405, 0.3456, 0.7445], ["O", 0.2064, 0.1188, 0.9959], ["Y", 0.1625, 0.5271, 0.2193], ["O", 0.2894, 0.4411, 0.6275], ["Ta", 0.1807, 0.1157, 0.8234], ["O", 0.0715, 0.4211, 0.352], ["Y", 0.3932, 0.3213, 0.7579], ["O", 0.3704, 0.9087, 0.0216], ["O", 0.1754, 0.6313, 0.4041], ["O", 0.8234, 0.0078, 0.9675], ["O", 0.8651, 0.7341, 0.0144], ["O", 0.7014, 0.5621, 0.1514], ["Y", 0.408, 0.7666, 0.1603], ["Ta", 0.8469, 0.1699, 0.0702], ["Y", 0.1541, 0.8387, 0.7325], ["Ta", 0.6946, 0.2825, 0.7308], ["O", 0.7219, 0.5768, 0.8801], ["Ta", 0.0964, 0.2832, 0.0257], ["O", 0.2844, 0.172, 0.6989], ["O", 0.924, 0.2557, 0.4604], ["O", 0.2155, 0.047, 0.2201], ["O", 0.3099, 0.4691, 0.3803], ["O", 0.9143, 0.8747, 0.4064], ["Ta", 0.6042, 0.1416, 0.515], ["O", 0.4945, 0.6808, 0.9962], ["Y", 0.0145, 0.0096, 0.2597], ["O", 0.0449, 0.7682, 0.5898]]}, "structure_after_r2scan": {"lattice_angstrom": [[10.615, -0.14, -0.061], [-0.14, 11.722, 0.127], [-0.061, 0.127, 11.46]], "sites_fractional": [["O", 0.0348, 0.197, 0.6922], ["Y", 0.4575, 0.8421, 0.8629], ["O", 0.2244, 0.7177, 0.1321], ["O", 0.6525, 0.1344, 0.0871], ["Ta", 0.2794, 0.5931, 0.7336], ["Y", 0.7287, 0.7128, 0.7312], ["O", 0.183, 0.2997, 0.8538], ["Y", 0.2945, 0.9662, 0.3905], ["O", 0.501, 0.1949, 0.6661], ["O", 0.6758, 0.8297, 0.903], ["Ta", 0.0354, 0.7385, 0.4244], ["O", 0.7615, 0.3156, 0.0456], ["O", 0.9722, 0.8586, 0.1281], ["O", 0.5156, 0.9565, 0.7203], ["O", 0.1159, 0.5629, 0.7627], ["Ta", 0.3383, 0.0524, 0.1041], ["Ta", 0.5366, 0.5744, 0.906], ["Ta", 0.7791, 0.8489, 0.0329], ["O", 0.5344, 0.2691, 0.8873], ["Ta", 0.0587, 0.7355, 0.0608], ["O", 0.6777, 0.4697, 0.4], ["O", 0.5505, 0.4504, 0.0165], ["O", 0.7431, 0.1661, 0.8748], ["Ta", 0.0288, 0.1591, 0.5233], ["O", 0.6579, 0.8588, 0.1515], ["O", 0.9291, 0.0287, 0.5713], ["O", 0.4664, 0.6085, 0.257], ["O", 0.4249, 0.1936, 0.0958], ["O", 0.0354, 0.4454, 0.564], ["O", 0.2891, 0.9874, 0.8122], ["O", 0.3938, 0.7889, 0.3682], ["O", 0.9972, 0.4071, 0.9491], ["Ta", 0.1869, 0.4128, 0.4803], ["O", 0.5288, 0.6757, 0.7673], ["O", 0.2663, 0.9412, 0.5867], ["O", 0.0255, 0.5784, 0.1088], ["O", 0.8418, 0.0638, 0.1885], ["O", 0.1354, 0.8493, 0.3405], ["O", 0.1918, 0.2594, 0.501], ["Y", 0.6494, 0.0366, 0.2564], ["Y", 0.8953, 0.4453, 0.4219], ["Ta", 0.575, 0.2845, 0.053], ["Ta", 0.3639, 0.6443, 0.4375], ["O", 0.3006, 0.6784, 0.5846], ["O", 0.0791, 0.7725, 0.9085], ["O", 0.9847, 0.2288, 0.1203], ["Y", 0.8422, 0.5106, 0.0221], ["O", 0.9274, 0.6238, 0.3748], ["Ta", 0.8055, 0.8969, 0.5313], ["Y", 0.0142, 0.3852, 0.7523], ["O", 0.294, 0.7392, 0.8013], ["O", 0.703, 0.7706, 0.5455], ["O", 0.5642, 0.4195, 0.7229], ["O", 0.7273, 0.1362, 0.6543], ["O", 0.1105, 0.069, 0.4146], ["O", 0.3721, 0.5042, 0.8484], ["O", 0.8269, 0.8771, 0.7016], ["Y", 0.8631, 0.0497, 0.7732], ["Ta", 0.3827, 0.0405, 0.6649], ["O", 0.212, 0.3807, 0.1046], ["O", 0.6895, 0.004, 0.4651], ["O", 0.5502, 0.3505, 0.2097], ["Ta", 0.5941, 0.4954, 0.2568], ["O", 0.6217, 0.1883, 0.3624], ["O", 0.508, 0.5793, 0.519], ["O", 0.4451, 0.0703, 0.4984], ["O", 0.0532, 0.9903, 0.7931], ["Ta", 0.628, 0.4749, 0.5744], ["O", 0.7697, 0.5518, 0.6165], ["O", 0.9866, 0.1696, 0.9135], ["O", 0.4426, 0.987, 0.2361], ["O", 0.6622, 0.3138, 0.5567], ["O", 0.8111, 0.3552, 0.755], ["O", 0.213, 0.1271, 0.9903], ["Y", 0.1937, 0.5303, 0.2133], ["O", 0.286, 0.4482, 0.6312], ["Ta", 0.1549, 0.1172, 0.8279], ["O", 0.0821, 0.4251, 0.341], ["Y", 0.3757, 0.3267, 0.7615], ["O", 0.386, 0.92, 0.0267], ["O", 0.182, 0.6372, 0.3932], ["O", 0.8418, 0.994, 0.9741], ["O", 0.8595, 0.7079, 0.0151], ["O", 0.7326, 0.5407, 0.1782], ["Y", 0.438, 0.7857, 0.1694], ["Ta", 0.8385, 0.1546, 0.0402], ["Y", 0.1396, 0.8411, 0.7293], ["Ta", 0.6703, 0.261, 0.7556], ["O", 0.7139, 0.575, 0.8812], ["Ta", 0.1038, 0.2966, 0.0138], ["O", 0.2733, 0.1682, 0.7079], ["O", 0.9166, 0.2491, 0.4485], ["O", 0.2075, 0.0344, 0.2075], ["O", 0.3273, 0.4783, 0.3889], ["O", 0.9012, 0.8634, 0.3953], ["Ta", 0.6089, 0.1505, 0.5161], ["O", 0.4886, 0.6895, 0.0044], ["Y", 0.0128, 0.9875, 0.264], ["O", 0.0284, 0.7613, 0.5827]]}, "run_times": ["r²SCAN and HSE06 on the channel in our DFT code, 2 runs (3 to 12 atoms): 17 to 235 s each on 16 vCPUs (AMD EPYC, Intel Xeon).", "melt, quench and vibrations of the glass with PET-MAD, 6 runs (99 atoms): 1,060 to 2,200 s each on 4 vCPUs (AMD EPYC, Intel Xeon).", "r²SCAN relaxation of the glass in our DFT code, 6 runs (99 atoms): 220 to 513 s each on 16 vCPUs (AMD EPYC, Intel Xeon).", "levels of the glass in our DFT code, once with HSE06 and twice with dielectric-dependent PBE0, 6 runs (99 atoms): 176 to 459 s each on 16 vCPUs (AMD EPYC, Intel Xeon).", "melt and quench of the film with PET-MAD, 16 runs (142 atoms): 1,502 to 2,616 s each on 4 vCPUs (AMD EPYC, Intel Xeon).", "relaxation of the sheet on the film with PET-MAD and D3, 16 runs (178 atoms): 366 to 840 s each on 4 vCPUs (AMD EPYC, Intel Xeon).", "r²SCAN+rVV10 relaxation of the stack in our DFT code, 16 runs (178 atoms): 103 to 316 s each on 16 vCPUs (AMD EPYC, Intel Xeon)."]}